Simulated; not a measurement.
{"formula": "RbBiTi2O6", "space_group": "C2/c", "property": "Bader charges", "method": {"name": "r²SCAN, with Bader's analysis of the density", "program": "our DFT code", "known_error": "In our tests on over 100 crystals, our DFT code's and VASP's mean charges of an element differed by 0.01 e in the median, and by about 0.3 e at most, in perchlorates, where our DFT code's match a calculation with all the electrons."}, "notes": ["Sites are numbered by element in the order of the structure's list, and are given only where an element's atoms differ by 0.05 e or more.", "A Bader charge is not an oxidation state: in a salt it's usually smaller, and in an alloy it also counts how the atoms share the space.", "Our own script averages the atoms' charges, and gives any maximum of the density on a bond between two like atoms of a non-metal or metalloid to those atoms.", "The values leave out spin–orbit coupling.", "The remaining notes are on the crystal's structure and ground state.", "With spin–orbit coupling a gap in r²SCAN is usually too narrow, so it needn't be nearer the real one than the gap without."], "structure": {"cell": {"a": 11.294, "b": 10.585, "c": 6.157, "beta": 106.05}, "sites": [["Rb", "4e", 0, 0.0896, 0.25], ["Bi", "4e", 0, 0.6936, 0.25], ["Ti", "8f", 0.229, 0.4045, 0.2278], ["O", "8f", 0.1141, 0.2924, 0.1211], ["O", "8f", 0.1166, 0.1637, 0.6923], ["O", "8f", 0.2142, 0.4854, 0.4893]], "relaxed_in": "r²SCAN", "starting_structure": "a calculated one from the Alexandria database"}, "values": {"mean_charges_e": {"Rb": 0.86, "Bi": 1.96, "Ti": 2.24, "O": -1.22}, "charges_of_unlike_sites_e": {"O1": -1.17, "O2": -1.23, "O3": -1.25}, "mean_basin_volumes_Å3": {"Rb": 24.0, "Bi": 23.4, "Ti": 8.7, "O": 18.7}}, "ground_state": {"method": "r²SCAN", "program": "our DFT code", "energy_above_hull_meV_per_atom": 74, "magnetic_order": "none"}, "notes_on_the_results": {"notes": ["The remaining notes are on the crystal's structure and ground state.", "Without spin–orbit coupling, a wide gap in r²SCAN of an oxide of Bi is typically within about 10% of the measured edge of absorption."]}, "run_times": {"this_property": ["Our DFT code, r²SCAN single point with Bader charges (20 atoms, 120 k-points): 6 s on 16 vCPUs (AMD EPYC)."]}}